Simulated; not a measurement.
{"reaction": "[Ge(OH)₆]²⁻ + H₃PO₄ ⇌ [Ge(HPO₄)(OH)₄]²⁻ + 2 H₂O", "what": "Exchange of hydroxide, oxide or water for H₃PO₄, to give Ge(IV) with 1 × phosphate, at a net charge of −2", "ligand": {"name": "phosphate", "as_a_neutral_molecule": "H₃PO₄", "SMILES_without_its_movable_protons,_and_with_its_donors_numbered": "[O-:1]P([O-:2])([O-:3])=[O:4]"}, "about": "An equilibrium in water at 25 °C and infinite dilution, of the sort that decides what wet etches, cleans and polishes dissolve and keep in solution. A complex here has one central atom, and is given in its lowest form found, with whatever number of bound waters that has. Ions and ligands are crossed to fill series, so many of these species would really precipitate, polymerise or react further, or form too slowly to be seen, and none of that is considered.", "series": ["Exchange of hydroxide, oxide or water for H₃PO₄, to give M(IV) with 1 × phosphate, at a net charge of −2", "Exchange of hydroxide, oxide or water for L, with a charge of 0, to give Ge(IV) with 1 × L, at a net charge of −2", "Exchange of hydroxide, oxide or water for H₃PO₄, to give Ge(IV) with n × phosphate, at a net charge of −2", "Exchange of hydroxide, oxide or water for H₃PO₄, to give Ge(IV) with 1 × phosphate, at a net charge of q"], "method": {"solvent": "There are two models of the water, both inside a continuum. The fuller one gives each solute 12 explicit outer waters, beyond any that are bound to its centre. The other has no outer waters. The continuum has no hydrogen bonds, and hydrates small or highly charged ions too weakly, so without outer waters a reaction that neutralises charge is often too favourable by many powers of ten.", "structures": "The learned potential OrbMol-v2, with a cheap continuum and corrections from DFT, searched the number of bound waters, the donors, the protons' places, the shape and the conformation. The lowest forms were then relaxed in B3LYP-D4 by PySCF, in C-PCM water with SMD's radii, with def2-SVP on H to F, def2-TZVP on heavier atoms (less the main groups' f functions), and diffuse functions on N, chalcogens and halogens. They were ranked by their free energy in ωB97M-V, the main method, less 8 kJ/mol for each bound water, which is our estimate of its gain from outer waters. The lowest was given outer waters, as were any close second and any likely form with one or two more bound waters, which may last only among outer ones. The lowest of those was then taken, by that method and the potential's vibrations, or by DFT's own where those were in doubt. It's used in every method. The model with no outer waters uses the form from which that cluster was begun, which needn't be its own lowest. Except under its clusters, a species is described below as it is with no outer waters.", "outer_waters": "The learned potential searched about 250 arrangements of the outer waters on that form, and B3LYP-D4 relaxed the whole of the likeliest cluster in which the solute keeps its protons and ligands. Its vibrations are from one-sided differences of DFT's forces, less the potential's estimate of their anharmonic error. A solute X has the chemical potential of X(H₂O)₁₂, less that of (H₂O)₁₂ at a twelfth of the liquid's concentration. One minimum so stands for the liquid's many arrangements. Bound waters may come off as it relaxes, which leaves more than 12 outer ones, and those further ones are subtracted at water's own chemical potential. The solute's conformation isn't searched again among the waters, so it may keep an inner hydrogen bond that they would really open. A free ligand, or an ion with only water's ligands, usually has the mean of two or three independent searches. Any CCSD(T) value with outer waters is ωB97M-V's, plus what CCSD(T) changes in the reaction without them, in which each proton is for this counted as H₃O⁺ less H₂O. There is none if a species has another form among the waters.", "free_energies": "All methods share the terms for nuclear motion: a rigid rotor with B3LYP-D4's unscaled harmonic vibrations, from differences of its forces, with Grimme's free-rotor entropy for modes under about 100 cm⁻¹. Small imaginary wavenumbers, which waters' nearly free turns often give, count as real. The terms include the spin's multiplicity and the symmetry number, which for a complex and its clusters is that of its donors on the nearest ideal polyhedron, halved if it's chiral and its ligand isn't. A linear complex has the whole molecule's, if that is larger. Other forms, conformers and orbital degeneracy aren't counted. Solutes are at 1 mol/L, and water is the pure liquid.", "energies": "Final energies are single points by PySCF, in the def2-TZVPD basis with density fitting, in SMD's continuum of water at 25 °C, with SMD18's radii for Br and I and at least 2 Å for each metal. Elements past Kr have def2's scalar-relativistic core potentials, and there is no other relativity, no spin–orbit coupling and no counterpoise correction. The second continuum is C-PCM, with 1.2 times the van der Waals radii (1.32 Å for H, and at least 2.4 Å for metals) and no surface tensions. The values in a vacuum are on the same structures. There most ions with two or more negative charges don't bind their last electrons, which only the basis holds in. CCSD(T) is a composite estimate of its basis limit in a vacuum, with ωB97M-V's solvation energy added: Hartree–Fock in quadruple zeta, MP2's correlation extrapolated from triple and quadruple zeta (both by PySCF), and Psi4's DLPNO-CCSD(T) less its local MP2 in triple zeta, with its normal cut-offs, but for a tight one on pairs and looser ones on triples. The bases are jun-cc-pV(n+d)Z for H, B to F and Al to Cl, cc-pwCVnZ for the d block, and aug-cc-pwCVnZ less its highest diffuse shell for the heavier p block, with core potentials from Cu on. The d block's outer cores and the heavier p block's d shells are correlated, and other cores are frozen. On 14 small reactions of ours, the local approximation was 0.014 eV (0.6% of their mean size) from canonical CCSD(T) on average, and at most 0.04 eV (3%), and bound every complex a little too weakly.", "water": "With outer waters, a water molecule's chemical potential is the step from (H₂O)₁₂ to (H₂O)₁₃, by the means of about 16 searches of each. Without them, it's that of one molecule in the continuum, at 55.34 mol/L.", "properties": "Charges, spins and Wiberg's bond orders are of ωB97M-V's orbitals in SMD, in intrinsic atomic orbitals that are built on the free atoms' Hartree–Fock orbitals. The frontier levels are that calculation's too, where the lowest empty one is often a diffuse state, and the dipole is about the centre of mass.", "tests": "Of 464 species that were searched again with twice the starts, 13 came out over 14 kJ/mol lower with outer waters, which is 2.5 powers of ten in a constant, and 13 as much higher. The largest fall was 25 kJ/mol. Of 925 searches of outer waters on ions that had several, 1 ended over 25 kJ/mol above their middle one, or the lower of two. Such a stray is left out, but wouldn't be noticed in a complex with a ligand, which nearly always has only one. In 189 reactions with no outer waters, ωB97M-V/def2-QZVPPD was 2.9 kJ/mol from the main method on average (4.2% of their free energies' mean size). In 189 reactions with no outer waters, ωB97M-V by Psi4 was 0.9 kJ/mol from the main method on average (1.3% of their free energies' mean size).", "runs": "The runs below include those on rival forms, whose warnings needn't apply to the forms that are used."}, "results": [{"model": "with 12 outer waters", "equation": "[Ge(OH)₆]²⁻ + H₃PO₄ ⇌ [Ge(HPO₄)(OH)₄]²⁻ + 2 H₂O", "known_error": "We found too few measured constants of this sort to check it. As a rough guide, this is the check of our binding constants. Against 553 binding constants that were measured, or follow from measured constants, ωB97M-V's values with 12 outer waters were 2.5 powers of ten off on average (50% of their mean size), with a mean error of +1.8.", "scatter": "Independent searches of one solute's outer waters scatter by about 6 kJ/mol, which here is a standard deviation of about 1.3 in the value.", "log₁₀ K of exchange": {"ωB97M-V": 9.4, "PBE0-D3(BJ)": 9.2, "r²SCAN-D4": 5.3, "CCSD(T)": 12.9}, "agreement": "The 4 methods agree in sign, and span 7.6, or 81% of ωB97M-V's value. They share the structures and the model of the water, whose errors aren't in that spread."}, {"model": "with no outer waters", "equation": "[Ge(OH)₆]²⁻ + H₃PO₄ ⇌ [Ge(HPO₄)(OH)₄]²⁻ + 2 H₂O", "known_error": "We found too few measured constants of this sort to check it. As a rough guide, this is the check of our binding constants. Against 553 binding constants that were measured, or follow from measured constants, ωB97M-V's values with no outer waters were 9.3 powers of ten off on average (185% of their mean size), with a mean error of +9.3.", "log₁₀ K of exchange": {"ωB97M-V": 23.2, "PBE0-D3(BJ)": 24.6, "r²SCAN-D4": 22.8, "LC-ωPBE-D3(BJ)": 25.0, "CCSD(T)": 26.6}, "agreement": "The 5 methods agree in sign, and span 3.8, or 16% of ωB97M-V's value. They share the structures and the model of the water, whose errors aren't in that spread.", "in_another_continuum": {"ωB97M-V in C-PCM": 27.6}}], "free_energy's_parts_kJ_per_mol": {"ωB97M-V energy in a vacuum": -236.9, "ωB97M-V SMD solvation": 109.7, "B3LYP-D4 nuclear motion, with spin and symmetry": -5.1, "total with no outer waters": -132.3, "ωB97M-V change to the model with outer waters": 78.4, "total with 12 outer waters": -53.9}, "species": [{"species": "[Ge(OH)₆]²⁻", "spin": "singlet", "coordination_number": 6, "shape": "octahedral", "bonds_to_the_centre": [{"donor": "OH", "B3LYP-D4_lengths_Å": [1.923, 1.923, 1.924, 1.924, 1.924, 1.924], "ωB97M-V_bond_orders": [0.54, 0.54, 0.54, 0.54, 0.54, 0.54]}], "ωB97M-V_charges_e": {"Ge": 1.64, "OH, on average": -0.61}, "most_positive_proton": {"on": "O", "ωB97M-V_charge_e": 0.369, "B3LYP-D4_bond_length_Å": 0.968}, "ωB97M-V_levels_eV": {"highest filled": -9.726, "lowest empty": 0.835}, "ωB97M-V_dipole_D": 0.03, "ωB97M-V_SMD_solvation_energy_kJ_per_mol": -951.3, "CCSD_T1_diagnostic": 0.0153, "B3LYP-D4_zero_point_energy_kJ_per_mol": 206.8, "B3LYP-D4_symmetric_stretch_of_the_bonds_to_the_centre_cm⁻¹": 544, "symmetry_number": 24, "searched": {"relaxations by the learned potential": 264, "constitutions ranked by DFT": 7, "forms that DFT began to relax": 6}, "its_clusters_with_outer_waters": [{"hydrogen_bonds_given_to_the_outer_waters": 4, "hydrogen_bonds_taken_from_them": 10, "ωB97M-V_charge_on_them_e": -0.78, "B3LYP-D4_bonds_to_the_centre_Å": {"OH": [1.905, 1.908, 1.915, 1.922, 1.926, 1.935]}, "ωB97M-V_chemical_potential_less_that_with_no_outer_waters_kJ_per_mol": -42.0}, {"hydrogen_bonds_given_to_the_outer_waters": 4, "hydrogen_bonds_taken_from_them": 10, "ωB97M-V_charge_on_them_e": -0.8, "B3LYP-D4_bonds_to_the_centre_Å": {"OH": [1.906, 1.907, 1.912, 1.922, 1.925, 1.933]}, "ωB97M-V_chemical_potential_less_that_with_no_outer_waters_kJ_per_mol": -44.6}, {"hydrogen_bonds_given_to_the_outer_waters": 2, "hydrogen_bonds_taken_from_them": 10, "ωB97M-V_charge_on_them_e": -0.8, "B3LYP-D4_bonds_to_the_centre_Å": {"OH": [1.903, 1.911, 1.911, 1.919, 1.929, 1.93]}, "ωB97M-V_chemical_potential_less_that_with_no_outer_waters_kJ_per_mol": -47.6}]}, {"species": "H₃PO₄", "spin": "singlet", "the_ligands'_movable_protons_are_on": {"phosphoryl O": 3}, "most_positive_proton": {"on": "O", "ωB97M-V_charge_e": 0.447, "B3LYP-D4_bond_length_Å": 0.974}, "ωB97M-V_most_negative_donor's_charge_e": -1.07, "ωB97M-V_levels_eV": {"highest filled": -11.411, "lowest empty": 0.732}, "ωB97M-V_dipole_D": 5.22, "ωB97M-V_SMD_solvation_energy_kJ_per_mol": -77.8, "CCSD_T1_diagnostic": 0.0125, "B3LYP-D4_zero_point_energy_kJ_per_mol": 125.3, "symmetry_number": 1, "searched": {"relaxations by the learned potential": 176, "constitutions ranked by DFT": 1, "forms that DFT began to relax": 5}, "its_clusters_with_outer_waters": [{"hydrogen_bonds_given_to_the_outer_waters": 3, "hydrogen_bonds_taken_from_them": 3, "ωB97M-V_charge_on_them_e": 0.23, "ωB97M-V_chemical_potential_less_that_with_no_outer_waters_kJ_per_mol": -22.8}, {"hydrogen_bonds_given_to_the_outer_waters": 3, "hydrogen_bonds_taken_from_them": 5, "ωB97M-V_charge_on_them_e": 0.2, "ωB97M-V_chemical_potential_less_that_with_no_outer_waters_kJ_per_mol": -31.6}, {"hydrogen_bonds_given_to_the_outer_waters": 3, "hydrogen_bonds_taken_from_them": 4, "ωB97M-V_charge_on_them_e": 0.23, "ωB97M-V_chemical_potential_less_that_with_no_outer_waters_kJ_per_mol": -32.0}]}, {"species": "[Ge(HPO₄)(OH)₄]²⁻", "spin": "singlet", "coordination_number": 5, "shape": "trigonal bipyramidal", "opposite_each_other": ["OH and phosphoryl O of HPO₄"], "bonds_to_the_centre": [{"donor": "phosphoryl O of HPO₄", "B3LYP-D4_lengths_Å": [1.953], "ωB97M-V_bond_orders": [0.48]}, {"donor": "OH", "B3LYP-D4_lengths_Å": [1.808, 1.812, 1.834, 1.875], "ωB97M-V_bond_orders": [0.72, 0.71, 0.66, 0.61]}], "ωB97M-V_charges_e": {"Ge": 1.7, "HPO₄": -1.63, "OH, on average": -0.52}, "the_ligands'_movable_protons_are_on": {"phosphoryl O": 1}, "most_positive_proton": {"on": "O", "ωB97M-V_charge_e": 0.404, "B3LYP-D4_bond_length_Å": 0.97}, "ωB97M-V_levels_eV": {"highest filled": -9.662, "lowest empty": 0.757}, "ωB97M-V_dipole_D": 14.25, "ωB97M-V_SMD_solvation_energy_kJ_per_mol": -857.7, "CCSD_T1_diagnostic": 0.0142, "B3LYP-D4_zero_point_energy_kJ_per_mol": 217.9, "symmetry_number": 3, "searched": {"relaxations by the learned potential": 440, "constitutions ranked by DFT": 33, "forms that DFT began to relax": 10}, "other_forms": [{"form": "[Ge(PO₄)(OH)₃]²⁻", "spin": "singlet", "shape": "trigonal bipyramidal", "donors": {"phosphoryl O of PO₄": 2, "OH": 3}, "free_energy_above_it_with_no_outer_waters_kJ_per_mol": {"ωB97M-V": 5.4, "PBE0-D3(BJ)": 5.7, "r²SCAN-D4": 10.9, "LC-ωPBE-D3(BJ)": 2.3}}, {"form": "[Ge(HPO₄)(OH)₄(H₂O)]²⁻", "spin": "singlet", "shape": "octahedral", "donors": {"phosphoryl O of HPO₄": 1, "OH": 4, "H₂O": 1}, "the_ligands'_movable_protons_are_on": {"phosphoryl O": 1}, "free_energy_above_it_with_no_outer_waters_kJ_per_mol": {"ωB97M-V": 26.8, "PBE0-D3(BJ)": 28.9, "r²SCAN-D4": 21.6, "LC-ωPBE-D3(BJ)": 31.8}}], "B3LYP-D4_harmonic_wavenumbers_cm⁻¹": "51 114 120 143 176 211 228 249 261 289 299 316 346 366 388 401 503 509 523 560 600 602 630 655 685 786 875 906 932 964 1032 1134 1190 1229 3376 3390 3792 3795 3804", "B3LYP-D4_atoms_Å": "Ge 0.000 0.000 0.000; O -1.485 -0.509 -3.171; P -1.684 0.955 -2.482; O -0.420 1.099 -1.558; O -2.933 0.916 -1.619; O -1.670 1.964 -3.594; O -1.626 0.307 0.730; O 0.578 -0.998 1.479; O 1.409 1.122 0.202; O 0.113 -1.407 -1.171; H -0.970 -1.090 -2.559; H -2.238 0.600 0.011; H -0.140 -1.553 1.815; H 1.906 0.854 0.990; H 0.265 -2.234 -0.689", "its_clusters_with_outer_waters": [{"hydrogen_bonds_given_to_the_outer_waters": 2, "hydrogen_bonds_taken_from_them": 9, "ωB97M-V_charge_on_them_e": -0.53, "B3LYP-D4_bonds_to_the_centre_Å": {"phosphoryl O of HPO₄": [1.955], "OH": [1.813, 1.814, 1.825, 1.87]}, "ωB97M-V_chemical_potential_less_that_with_no_outer_waters_kJ_per_mol": -13.1}], "the_first_cluster's_B3LYP-D4_atoms_Å": "Ge 0.000 0.000 0.000; O -1.968 -0.665 -2.851; P -2.563 0.378 -1.762; O -1.304 0.981 -1.075; O -3.385 -0.397 -0.741; O -3.325 1.424 -2.535; O -1.315 -0.585 1.103; O 1.335 -0.840 1.005; O 0.784 1.624 0.186; O 0.334 -0.970 -1.509; H -1.092 -1.011 -2.537; H -2.182 -0.544 0.634; H 0.987 -1.619 1.477; H 1.570 1.588 0.774; H 0.945 -1.698 -1.317; O -4.086 -2.009 -4.194; H -4.557 -2.206 -3.349; H -3.238 -1.637 -3.878; O 1.348 2.898 -2.190; H 1.154 2.457 -1.328; H 2.141 3.430 -2.025; O -4.447 2.137 -6.355; H -4.795 1.520 -5.665; H -4.287 1.579 -7.131; O -5.236 0.545 -4.241; H -4.573 0.916 -3.601; H -4.898 -0.371 -4.384; O -0.656 4.416 -3.457; H 0.022 3.876 -2.995; H -1.183 3.768 -3.974; O -7.074 -0.094 -2.313; H -6.523 0.193 -3.085; H -7.995 -0.071 -2.612; O -2.111 2.423 -4.765; H -2.844 2.430 -5.417; H -2.524 2.038 -3.954; O 2.916 1.072 1.977; H 3.782 1.028 1.544; H 2.462 0.222 1.739; O -5.269 -2.185 -1.678; H -4.578 -1.585 -1.305; H -6.025 -1.585 -1.848; O -5.756 0.849 0.026; H -4.884 0.449 -0.194; H -6.316 0.599 -0.737; O -0.422 -2.847 2.322; H -0.583 -3.613 1.752; H -0.911 -2.103 1.893; O -0.886 3.730 0.880; H -0.331 4.331 1.398; H -0.289 2.984 0.644"}], "run_times": ["a search by a learned potential (OrbMol-v2, with a cheap continuum), with single points by B3LYP-D4 in C-PCM water in PySCF, 3 runs (3 to 13 atoms): 18 to 113 s each on 8 vCPUs (AMD EPYC).", "relaxation of the likeliest forms by B3LYP-D4 in C-PCM water, in PySCF, 3 runs (13 to 18 atoms): 109 to 393 s each on 8 vCPUs (AMD EPYC, Intel Xeon).", "a search by a learned potential (OrbMol-v2, with a cheap continuum), with single points and forces by B3LYP-D4 in C-PCM water in PySCF (13 atoms): 103 s on 8 vCPUs (Intel Xeon).", "relaxation of the likeliest forms by B3LYP-D4 in C-PCM water, in PySCF, 2 runs (3 to 8 atoms): 17 to 136 s each on 4 vCPUs (AMD EPYC).", "vibrations by B3LYP-D4 in C-PCM water, in PySCF, 2 runs (3 to 8 atoms): 5 to 113 s each on 4 vCPUs (AMD EPYC).", "def2-TZVPD single points in PySCF, in four functionals in SMD water, and in ωB97M-V also in C-PCM and a vacuum, 14 runs (3 to 18 atoms): 11 to 1,077 s each on 4 vCPUs (AMD EPYC, Intel Xeon).", "vibrations by B3LYP-D4 in C-PCM water, in PySCF, 4 runs (12 to 18 atoms): 119 to 376 s each on 16 vCPUs (AMD EPYC, Intel Xeon).", "a search of outer waters by a learned potential (OrbMol-v2, with a cheap continuum), 7 runs (44 to 51 atoms): 629 to 940 s each on 32 vCPUs (AMD EPYC, Intel Xeon).", "relaxation with outer waters by B3LYP-D4 in C-PCM water, in PySCF, 7 runs (44 to 51 atoms): 554 to 2,084 s each on 16 vCPUs (AMD EPYC, Intel Xeon).", "vibrations with outer waters by B3LYP-D4 in C-PCM water, in PySCF, 11 runs (44 to 51 atoms): 1,299 to 2,284 s each on 32 vCPUs (AMD EPYC, Intel Xeon).", "def2-TZVPD single points in PySCF, in three functionals in SMD water, 6 runs (44 to 49 atoms): 518 to 946 s each on 16 vCPUs (AMD EPYC, Intel Xeon).", "a search by a learned potential (OrbMol-v2, with a cheap continuum), with single points and forces by B3LYP-D4 in C-PCM water in PySCF, 2 runs (18 atoms): 206 to 343 s each on 16 vCPUs (AMD EPYC).", "a search for forms with more bound waters by a learned potential (OrbMol-v2, with a cheap continuum), with single points by B3LYP-D4 in C-PCM water in PySCF (18 atoms): 53 s on 8 vCPUs (AMD EPYC).", "def2-TZVPD single points in PySCF, in three functionals in SMD water (51 atoms): 711 s on 32 vCPUs (Intel Xeon)."]}